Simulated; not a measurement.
{"title": "NH₃(g) + CH₃* → NH₂* + CH₄(g), at a surface Ga atom on Al₀.₂₅Ga₀.₇₅N(10-10)", "sort": "exchange with a surface group", "process": "epitaxy on Al₀.₂₅Ga₀.₇₅N from the vapour, or its doping, pretreatment or contamination", "equation": "NH₃(g) + CH₃* → NH₂* + CH₄(g)", "surface": "Al₀.₂₅Ga₀.₇₅N(10-10): the unreconstructed m-plane. It is clean but for the reacting site. The site is two bonded surface atoms (Ga and N), of which the first bears CH₃ and the second H. The step takes place at the first of those two atoms. In the equation, * marks a group on the surface.", "molecules": ["ammonia"], "series": [{"series": "exchange with a surface group, as the crystal changes (reaction: NH₃(g) + CH₃* → NH₂* + CH₄(g); face: (10-10); cover of the other sites: none; other atom's group: H)", "what_changes": "the crystal", "here": "Al₀.₂₅Ga₀.₇₅N, at a surface Ga atom"}, {"series": "exchange with a surface group, as the reaction changes (crystal: Al₀.₂₅Ga₀.₇₅N; face: (10-10); cover of the other sites: none; other atom's group: H; at a surface Ga atom)", "what_changes": "the reaction", "here": "NH₃(g) + CH₃* → NH₂* + CH₄(g)"}], "method": {"slab": "The slab has 6 atomic layers, and was built at the weighted mean of the r²SCAN+rVV10 lattice constants of GaN and AlN. Its atoms are in one fixed random arrangement, apart from the site's, and other arrangements would give other values. Its lowest two layers are held, as is the underside's ending of H. The top's reconstruction and cover were chosen, and weren't tested against others. For this record DFT relaxed all but the 48 held atoms of the slab's 117 (Al₁₁Ga₃₇CH₂₀N₄₈), in a periodic cell of 12.63 by 10.25 Å at 90° (1.29 nm²) that is 25 Å high.", "dft": "Plane-wave PAW DFT in our DFT code, with a cutoff of 510 eV (around which the plane waves fade out), a 2×2 mesh of k-points shifted from Γ by 0.5 and 0.5 of a step, Gaussian smearing of 0.02 eV and a dipole correction. Each gas is one molecule in a box, at the same cutoff. Structures were converged on r²SCAN+rVV10's own forces, to 0.03 eV/Å unless a doubt says otherwise, by our optimiser, in which a learned potential only chooses the next point. Each energy is then a single point with a search for lower electronic states, magnetic ones included. The values in HSE06-D3(BJ), rev-vdW-DF2, RPBE and ωB97M-V are such single points on r²SCAN+rVV10's structures, and not those methods' own minima or saddles. RPBE has no dispersion term, so can put a state that dispersion binds, as it does a large adsorbed molecule, far too high.", "search": "Paths were searched with the potential PET-MAD (PET-MAD-S 1.6, learned from r²SCAN without spin), with D3(BJ) added. From 1 choice of reacting atoms it relaxed 102 poses with the bonds half made, tried to climb from 8 of them to saddles, and drove the bonds from 10 other starts, and found 11 paths, repeats included. 3 of the lowest paths were then tried in DFT. The record gives one that runs downhill from the gas if there is one, and otherwise the lowest, preferring those without side reactions. Each saddle has a negative curvature in DFT, and was followed down on both sides. A lower path, or another reaction altogether, may exist. Any barrier between the gas and the path's start wasn't searched for in DFT.", "zero_point_terms": "They are harmonic, from the vibrations of 13 atoms at and around the reacting bonds, with all the others held. Each is for r²SCAN+rVV10's own states, and needn't suit a method whose value is between others.", "warnings": "The optimiser's points go through the program's interface for dynamics, which can warn of a trajectory's energy whenever the search jumps to an unrelated structure. A real change of electronic state at a given structure shows against its single point, and is then listed as a doubt."}, "known_errors": ["This sort of step hasn't been checked against measurements. Where 17 of our saddles' energies from the gas were set against experiments, mostly for small molecules on silicon and metals, r²SCAN+rVV10 was off by 0.38 eV on average (70% of their mean size), and too low in 16. On the same structures the error was 0.30 eV (55%) in rev-vdW-DF2, 0.28 eV (51%) in RPBE.", "In 94 random steps of this kind, a second search with two to four times the tries found a path more than 0.1 eV lower, or one with no barrier, in 6, where barriers averaged 1.0 eV. Six slower ones hadn't ended, and neither search can find a mechanism that wasn't among its routes.", "On our structures, mostly of non-metals, VASP's single points repeated 133 of r²SCAN+rVV10's barriers to 0.008 eV on average (1% of their mean size), and 159 reaction energies to 0.012 eV (1%). A finer k-mesh moved such values by under 0.01 eV on average (under 1%), and by 0.17 eV at most.", "Energies are electronic ones, extrapolated to no smearing, with no zero-point, thermal or entropy terms and no spin–orbit coupling. They hold for this slab and coverage, and the slab's size wasn't varied for this case."], "doubts": ["Some of these results are doubtful; see the notes after them."], "reacting_bonds": {"site_and_mechanism": "the molecule's H atom bonds to the surface group's C atom, and the rest of the molecule stays on the surface", "bonds_to_form": ["H119–C114"], "bonds_to_break": ["N118–H119", "Ga2–C114"], "pairs_that_the_search_drew_together": ["N118–Ga2"]}, "outcome": "One saddle was found on the path.", "values": [{"quantity": "barrier, for a later part of the step", "definition": "The energy of the saddle less that of the adsorbed complex. The path itself starts 0.43 eV above the latter, and no barrier between those two was calculated.", "eV": {"r²SCAN+rVV10": 1.49, "HSE06-D3(BJ)": 1.56, "rev-vdW-DF2": 1.46, "RPBE": 1.48, "ωB97M-V": 1.66}, "agreement": "The slab's 4 methods with dispersion span 0.20 eV, or 13% of r²SCAN+rVV10's value.", "zero_point_term_to_add_eV": {"r²SCAN+rVV10": -0.15}}, {"quantity": "saddle's energy from the gas, for a later part of the step", "definition": "The energy of the saddle less that of the reactants apart. It's negative where the saddle lies below the gas's level.", "eV": {"r²SCAN+rVV10": -0.21, "HSE06-D3(BJ)": -0.12, "rev-vdW-DF2": -0.07, "RPBE": 0.48, "ωB97M-V": 0.0}, "agreement": "The slab's 4 methods with dispersion span 0.21 eV, or 100% of r²SCAN+rVV10's value. RPBE, without dispersion, has the opposite sign to r²SCAN+rVV10.", "zero_point_term_to_add_eV": {"r²SCAN+rVV10": -0.02}}, {"quantity": "reverse barrier, for a part of the step", "definition": "The energy of the saddle less that of the path's end.", "eV": {"r²SCAN+rVV10": 0.54, "HSE06-D3(BJ)": 0.57, "rev-vdW-DF2": 0.55, "RPBE": 0.74, "ωB97M-V": 0.74}, "agreement": "The slab's 4 methods with dispersion span 0.20 eV, or 37% of r²SCAN+rVV10's value.", "zero_point_term_to_add_eV": {"r²SCAN+rVV10": -0.07}}, {"quantity": "adsorption energy", "definition": "The energy of the adsorbed complex less that of the reactants apart. It's negative where the gas binds, before it reacts. Only places near the reacting sites were searched.", "eV": {"r²SCAN+rVV10": -1.7, "HSE06-D3(BJ)": -1.68, "rev-vdW-DF2": -1.53, "RPBE": -0.99, "ωB97M-V": -1.67}, "agreement": "The slab's 4 methods with dispersion agree on the sign, and span 0.17 eV, or 10% of r²SCAN+rVV10's value. RPBE, without dispersion, has the same sign as r²SCAN+rVV10.", "zero_point_term_to_add_eV": {"r²SCAN+rVV10": 0.13}}, {"quantity": "reaction energy", "definition": "The energy of the products apart less that of the reactants apart. It's negative where the step releases energy. The surface after was relaxed from this path's end, and may not be in its lowest form.", "eV": {"r²SCAN+rVV10": -0.47, "HSE06-D3(BJ)": -0.4, "rev-vdW-DF2": -0.43, "RPBE": -0.41, "ωB97M-V": -0.43}, "agreement": "The slab's 4 methods with dispersion agree on the sign, and span 0.07 eV, or 15% of r²SCAN+rVV10's value. RPBE, without dispersion, has the same sign as r²SCAN+rVV10.", "zero_point_term_to_add_eV": {"r²SCAN+rVV10": 0.01}}, {"quantity": "reaction energy to the lowest product found", "definition": "The same equation's energy, to the lowest product of a separate search over sites and conformers, which a learned potential proposed and DFT relaxed. No path to that product was calculated. This case's series take this value. In it Ga1 is bonded to N5, N22, N21 and N118; Ga2 is bonded to N22, N6, N23 and N118; N118 is bonded to H121, H120, Ga2 and Ga1.", "eV": {"r²SCAN+rVV10": -0.63, "HSE06-D3(BJ)": -0.52, "rev-vdW-DF2": -0.63, "RPBE": -0.56, "ωB97M-V": -0.57}, "agreement": "The slab's 4 methods with dispersion agree on the sign, and span 0.11 eV, or 17% of r²SCAN+rVV10's value. RPBE, without dispersion, has the same sign as r²SCAN+rVV10."}, {"quantity": "reaction energy before anything leaves", "definition": "The energy of the path's end less that of the reactants apart.", "eV": {"r²SCAN+rVV10": -0.75, "HSE06-D3(BJ)": -0.7, "rev-vdW-DF2": -0.63, "RPBE": -0.26, "ωB97M-V": -0.74}, "agreement": "The slab's 4 methods with dispersion agree on the sign, and span 0.12 eV, or 16% of r²SCAN+rVV10's value. RPBE, without dispersion, has the same sign as r²SCAN+rVV10.", "zero_point_term_to_add_eV": {"r²SCAN+rVV10": 0.05}}, {"quantity": "desorption energy of what leaves", "definition": "The energy of the products apart less that of the path's end. It includes the surface's relaxation afterwards, and no barrier to it was searched for.", "eV": {"r²SCAN+rVV10": 0.28, "HSE06-D3(BJ)": 0.3, "rev-vdW-DF2": 0.2, "RPBE": -0.15, "ωB97M-V": 0.31}, "agreement": "The slab's 4 methods with dispersion agree on the sign, and span 0.11 eV, or 39% of r²SCAN+rVV10's value. RPBE, without dispersion, has the opposite sign to r²SCAN+rVV10.", "zero_point_term_to_add_eV": {"r²SCAN+rVV10": -0.04}}], "notes": ["No rate is given, since the barrier or the vibrations that were calculated don't support one."], "states": {"about": "All of these are r²SCAN+rVV10's, unless a key names another method. An atom's number is its place in the cell, and a bonded neighbour is any atom within about 1.3 times the sum of the covalent radii, which at a saddle can be a mere contact. Energies count from the surface before the step, with any arriving gas far away. An imaginary wavenumber is from DFT's curvature along a direction that the optimiser's model gave, so its size is a lower limit. Stiff vibrations are the harmonic ones above 1300 cm⁻¹, of the atoms around the reacting bonds alone. A slab's gap and edges are those of the whole thin slab at its k-points, surface states and underside included, so they aren't the material's own. Those points omit Γ, so they can overstate even the slab's gap, and serve only to compare states. Where a molecule has no bound empty level, its LUMO is a state of its box. The dipole is the whole cell's, and is positive where its positive end is on top.", "in_order": [{"state": "the surface before the step", "is": "a minimum", "lengths_Å": {"Ga2–C114": 1.95}, "stiff_vibrations_per_cm": [1452, 1460, 3019, 3085, 3128, 3449], "bonded_neighbours_Å": {"Ga2": "C114 1.95, N23 1.97, N22 1.98, N6 1.99", "C114": "H115 1.09, H116 1.09, H117 1.09, Ga2 1.95"}, "bader_charges_e": {"Ga2": 1.56, "C114": -0.42}, "gap_eV": {"r²SCAN+rVV10": 2.83, "HSE06-D3(BJ)": 3.64}, "band_edges_from_the_vacuum_eV": {"r²SCAN+rVV10": {"highest_filled": -5.78, "lowest_empty": -2.96}, "HSE06-D3(BJ)": {"highest_filled": -6.22, "lowest_empty": -2.58}}, "dipole_e_Å": 0.39}, {"state": "the arriving gas", "is": "a molecule of NH₃", "lengths_Å": {"N118–H119": 1.01}, "stiff_vibrations_per_cm": [1670, 1671, 3473, 3592, 3595], "bonded_neighbours_Å": {"N118": "H119 1.01, H120 1.01, H121 1.01", "H119": "N118 1.01"}, "bader_charges_e": {"N118": -1.05, "H119": 0.35}, "homo_lumo_gap_eV": {"r²SCAN+rVV10": 6.23, "HSE06-D3(BJ)": 6.76}}, {"state": "the adsorbed complex", "is": "a minimum off the path, the lowest that was found with the gas whole, which may lie at another site", "energy_eV": -1.7, "lengths_Å": {"N118–H119": 1.02, "N118–Ga1": 2.04, "H120–N13": 1.86}, "bonded_neighbours_Å": {"Ga1": "N5 1.85, N22 1.94, N21 1.95, N118 2.04", "N13": "Ga9 1.82, Ga17 1.91, Ga18 1.92", "N118": "H121 1.01, H119 1.02, H120 1.05, Ga1 2.04", "H119": "N118 1.02", "H120": "N118 1.05"}, "bader_charges_e": {"Ga1": 1.67, "N13": -1.61, "N118": -1.2, "H119": 0.42, "H120": 0.49, "sum over the atoms from the gas": 0.1}, "gap_eV": {"r²SCAN+rVV10": 2.76, "HSE06-D3(BJ)": 3.58}, "dipole_e_Å": 0.83, "other_bonds_since_the_reactants": "Ga1–N118 formed"}, {"state": "the path's start", "is": "a minimum", "energy_eV": -1.28, "lengths_Å": {"H119–C114": 2.34, "N118–H119": 1.02, "Ga2–C114": 3.87, "N118–Ga2": 2.02}, "other_bonds_since_the_reactants": "Ga1–C114 formed"}, {"state": "the saddle", "is": "a saddle", "energy_eV": -0.21, "lengths_Å": {"H119–C114": 1.32, "N118–H119": 1.45, "Ga2–C114": 3.85, "N118–Ga2": 1.91}, "angles_deg": {"N118–H119–C114": 162, "Ga2–C114–H119": 19}, "imaginary_wavenumber_per_cm": 1100, "bonded_neighbours_Å": {"Ga2": "N118 1.91, N22 1.92, N23 1.93, N6 1.95", "C114": "H117 1.09, H116 1.09, H115 1.10, H119 1.32, Ga1 2.21", "N118": "H121 1.01, H120 1.02, Ga2 1.91", "H119": "C114 1.32"}, "bader_charges_e": {"Ga2": 1.7, "C114": -0.44, "N118": -1.25, "H119": 0.37}, "gap_eV": {"r²SCAN+rVV10": 2.67, "HSE06-D3(BJ)": 3.5}, "dipole_e_Å": 0.76, "other_bonds_since_the_reactants": "Ga1–C114 formed"}, {"state": "the path's end", "is": "a minimum", "energy_eV": -0.75, "lengths_Å": {"H119–C114": 1.1, "N118–H119": 2.81, "Ga2–C114": 4.8, "N118–Ga2": 1.86}, "bonded_neighbours_Å": {"Ga2": "N118 1.86, N22 1.96, N23 1.96, N6 1.97", "C114": "H115 1.09, H116 1.09, H117 1.09, H119 1.10", "N118": "H121 1.01, H120 1.01, Ga2 1.86", "H119": "C114 1.10"}, "bader_charges_e": {"Ga2": 1.7, "C114": -0.04, "N118": -1.3, "H119": 0.0}, "gap_eV": {"r²SCAN+rVV10": 2.84, "HSE06-D3(BJ)": 3.66}, "dipole_e_Å": 0.52}, {"state": "the surface after the step", "is": "a minimum", "lengths_Å": {"N118–Ga2": 1.85}, "stiff_vibrations_per_cm": [1560, 3448, 3493, 3589], "bonded_neighbours_Å": {"Ga2": "N118 1.85, N22 1.96, N23 1.96, N6 1.96", "N118": "H121 1.01, H120 1.01, Ga2 1.85"}, "bader_charges_e": {"Ga2": 1.7, "N118": -1.3}, "gap_eV": {"r²SCAN+rVV10": 2.82, "HSE06-D3(BJ)": 3.63}, "band_edges_from_the_vacuum_eV": {"r²SCAN+rVV10": {"highest_filled": -5.75, "lowest_empty": -2.93}, "HSE06-D3(BJ)": {"highest_filled": -6.19, "lowest_empty": -2.56}}, "dipole_e_Å": 0.41}, {"state": "the leaving gas", "is": "a molecule of CH₄", "lengths_Å": {"H119–C114": 1.09}, "bonded_neighbours_Å": {"C114": "H119 1.09, H117 1.09, H116 1.09, H115 1.09", "H119": "C114 1.09"}, "bader_charges_e": {"C114": 0.02, "H119": -0.01}, "homo_lumo_gap_eV": {"r²SCAN+rVV10": 9.73, "HSE06-D3(BJ)": 10.18}}]}, "structures": {"about": "Positions in Å of the reacting groups and the atoms that hold them, with the vacuum along +z. The slab is periodic in its plane, so two bonded atoms may be printed a cell apart. The minima and saddles are r²SCAN+rVV10's.", "the path's start": "Ga1 1.59 2.62 14.05; Ga2 4.73 2.53 13.78; N6 4.79 4.45 13.82; N22 3.15 1.95 12.93; N23 6.32 1.86 12.95; C114 1.55 1.94 15.91; H115 0.51 1.93 16.24; H116 1.92 0.92 16.01; H117 2.07 2.63 16.59; N118 4.74 1.63 15.59; H119 3.88 1.76 16.11; H120 4.79 0.63 15.27; H121 5.53 1.83 16.20", "the saddle": "Ga1 1.63 2.63 13.88; Ga2 4.72 2.52 13.85; N6 4.79 4.46 13.80; N22 3.16 1.94 12.89; N23 6.30 1.86 12.96; C114 1.57 1.93 15.98; H115 0.53 1.92 15.62; H116 1.69 0.93 16.39; H117 1.59 2.70 16.76; N118 4.29 1.94 15.62; H119 2.84 2.00 15.61; H120 4.54 0.96 15.72; H121 4.67 2.45 16.41", "the path's end": "Ga1 1.61 2.68 13.68; Ga2 4.73 2.50 13.95; N6 4.79 4.46 13.81; N22 3.18 1.94 12.90; N23 6.30 1.86 12.96; C114 0.62 1.87 16.35; H115 -0.02 1.05 16.03; H116 0.72 1.86 17.44; H117 0.21 2.84 16.07; N118 4.42 2.03 15.71; H119 1.63 1.73 15.95; H120 4.58 1.04 15.88; H121 4.92 2.55 16.42"}, "notes_on_the_results": {"doubts": ["The path's start lies 0.43 eV above the adsorbed complex. No path up to it was converged, so a higher saddle may lie there. Or a much easier way may start from that complex.", "At the path's start Ga2–C114 parted already. No saddle was located for that, and one may lie higher.", "In the adsorbed complex, from which the barrier counts, the gas is bonded to Ga1 and not to the reacting site. It binds there by 1.70 eV in r²SCAN+rVV10, so much of that value may be its release, and not the reaction's own barrier."]}, "run_times": ["relaxations with the learned potential PET-MAD and D3(BJ) (117 atoms): 50 s on 8 vCPUs (AMD EPYC).", "search for the step's paths with the learned potential PET-MAD and D3(BJ), 2 runs (121 atoms): 1,879 to 3,799 s each on 16 vCPUs (AMD EPYC, Intel Xeon).", "r²SCAN+rVV10 relaxation in our DFT code, with the learned potential PET-MAD choosing the steps, 11 runs (116 to 121 atoms): 54 to 236 s each on 16 vCPUs (AMD EPYC, Intel Xeon).", "r²SCAN+rVV10 single point in our DFT code, with a search for lower electronic states, 14 runs (116 to 121 atoms): 108 to 384 s each on 16 vCPUs (AMD EPYC, Intel Xeon, Intel Xeon 6975P-C).", "r²SCAN+rVV10 relaxation of a molecule in our DFT code, with the learned potential PET-MAD choosing the steps, 2 runs (4 to 5 atoms): 12 to 16 s each on 8 vCPUs (AMD EPYC).", "r²SCAN+rVV10 single point of a molecule in our DFT code, with a search for lower electronic states, 2 runs (4 to 5 atoms): 13 to 19 s each on 8 vCPUs (AMD EPYC).", "r²SCAN+rVV10 search for saddles and their ends in our DFT code, with the learned potential PET-MAD choosing the steps (121 atoms): 2,535 s on 16 vCPUs (Intel Xeon).", "search for the lowest product with the learned potential PET-MAD and D3(BJ), 2 runs (121 atoms): 226 to 286 s each on 16 vCPUs (AMD EPYC).", "rev-vdW-DF2 single point in our DFT code, with a search for lower electronic states, 3 runs (116 to 117 atoms): 80 to 151 s each on 16 vCPUs (AMD EPYC, Intel Xeon).", "RPBE single point in our DFT code, with a search for lower electronic states, 3 runs (116 to 117 atoms): 69 to 132 s each on 16 vCPUs (AMD EPYC, Intel Xeon).", "HSE06-D3(BJ) single point in our DFT code, with a search for lower electronic states, 2 runs (116 atoms): 25 to 34 s each on one H100.", "ωB97M-V single point in our DFT code, with a search for lower electronic states, 2 runs (116 atoms): 61 to 69 s each on one H100.", "rev-vdW-DF2 single point of a molecule in our DFT code, with a search for lower electronic states, 2 runs (4 to 5 atoms): 10 to 31 s each on 8 vCPUs (AMD EPYC, Intel Xeon).", "RPBE single point of a molecule in our DFT code, with a search for lower electronic states, 2 runs (4 to 5 atoms): 6 to 15 s each on 8 vCPUs (AMD EPYC).", "HSE06-D3(BJ) single point of a molecule in our DFT code, with a search for lower electronic states, 2 runs (4 to 5 atoms): 11 to 28 s each on 8 vCPUs (AMD EPYC).", "ωB97M-V single point of a molecule in our DFT code, with a search for lower electronic states, 2 runs (4 to 5 atoms): 32 to 98 s each on 8 vCPUs (AMD EPYC, Intel Xeon).", "HSE06-D3(BJ) single point in our DFT code, with a search for lower electronic states (117 atoms): 1,323 s on 16 vCPUs (Intel Xeon).", "ωB97M-V single point in our DFT code, with a search for lower electronic states (117 atoms): 4,150 s on 16 vCPUs (Intel Xeon).", "rev-vdW-DF2 single points on 4 structures in our DFT code, with a search for lower electronic states (121 atoms): 704 s on 16 vCPUs (Intel Xeon).", "RPBE single points on 4 structures in our DFT code, with a search for lower electronic states (121 atoms): 243 s on 16 vCPUs (AMD EPYC).", "HSE06-D3(BJ) single points on 4 structures in our DFT code, with a search for lower electronic states (121 atoms): 4,610 s on 16 vCPUs (Intel Xeon 6975P-C).", "ωB97M-V single points on 4 structures in our DFT code, with a search for lower electronic states (121 atoms): 239 s on one H100.", "r²SCAN+rVV10 force constants by finite differences in our DFT code, 5 runs (116 to 121 atoms): 1,147 to 2,309 s each on 16 vCPUs (AMD EPYC, Intel Xeon).", "r²SCAN+rVV10 force constants by finite differences in our DFT code, 2 runs (4 to 5 atoms): 40 to 183 s each on 8 vCPUs (AMD EPYC, Intel Xeon)."]}